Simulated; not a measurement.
{"formula": "Y0.5La1.5O3", "space_group": "Ia-3", "property": "random alloy", "of": {"alloy": "(Y1-xLax)2O3", "x": 0.75}, "method": {"name": "r²SCAN on a special quasirandom cell of 120 atoms, at 0 K and without the entropy of mixing; the gap is HSE06's without spin–orbit coupling, self-consistent on one k-point, plus what a dense mesh adds in the end members, and with degenerate band edges averaged", "program": "The DFT code, and icet 4.0 for the arrangement", "known_error": "In our tests on crystals other than halides to which it gave 4 to 6 eV, HSE06 missed 14 measured band gaps by 0.4 eV on average, nearly always too narrow, and 28 edges of absorption by as much, either way; in 15 alloys, mostly of tetrahedral semiconductors, its bowing was 0.2 eV off on average."}, "notes": ["The distances are means over each shared site's 6 nearest atoms.", "Y is spread evenly over 2 kinds of site, though real atoms may prefer one."], "structure": {"cell": {"a": 11.185}, "sites": [[{"Y": 0.25, "La": 0.75}, "8a", 0, 0, 0], [{"Y": 0.25, "La": 0.75}, "24d", 0.2794, 0, 0.25], ["O", "48e", 0.1011, 0.1398, 0.6287]], "relaxed_in": "r²SCAN", "starting_structure": "one between the relaxed Y2O3 and La2O3, both begun in the structure of Y2O3, which is a measured one from the Crystallography Open Database"}, "values": {"band_gap_eV": 5.0, "band_gap_with_spin_orbit_eV": 4.99, "gap_type": "indirect", "valence_top_at": "H", "conduction_bottom_at": "Γ", "least_direct_gap_eV": 5.17, "bowing_at_this_x_eV": 0.6, "end_members_gaps_in_this_structure_eV": {"Y2O3": 5.65, "La2O3": 4.92}, "mixing_energy_meV_per_atom": 18.5, "interaction_parameter_eV_per_shared_site": 0.246, "formation_energy_eV_per_atom": -3.709, "density_g_per_cm3": 5.71, "volume_Å3_per_atom": 17.49, "volume_above_vegards_law_percent": -0.1, "mean_nearest_neighbour_distances_Å": {"Y–O": 2.32, "La–O": 2.44}}, "ground_state": {"method": "r²SCAN", "program": "dft", "energy_above_hull_meV_per_atom": 20}, "notes_on_the_results": {"notes": ["The structure is the supercell's average, in Y2O3's symmetry, and the atoms lie up to 0.19 Å from its sites. A learned potential took the relaxation's first steps, and DFT finished it.", "The formation energy is relative to hcp Y (ferromagnetic in r²SCAN, unlike the real metal; the moments lower it by about 40 meV per atom), double hcp La and O₂ molecules.", "Another structure of this formula, one built by analogy in space group R-3, lies 16 meV per atom below the crystal. That structure has a formation energy of −3.726 eV per atom and 17.5 Å³ per atom, and is listed with 20 atoms in its primitive cell. On its own mesh of k-points, that structure's gap is 4.3 eV in r²SCAN."]}, "run_times": {"this_property": ["The learned potential PET-MAD, first guess at the structure, which DFT may not use, 2 runs (40 atoms): 13 s each on 4 vCPUs.", "r²SCAN single point, 4 runs (40 atoms): from 15 s (4×4×4 k-mesh) to 53 s (3×3×3 k-mesh, spin-polarised) on 4 vCPUs, summing to 2.1 min.", "r²SCAN single point, 2 runs (40 atoms): 11 s (4×4×4 k-mesh) and 18 s (3×3×3 k-mesh, spin-polarised) on 16 vCPUs (AMD EPYC).", "r²SCAN relaxation, 3 runs: from 12 s (40 atoms, 3×3×3 k-mesh, 4 steps) to 11 min (120 atoms, 2×2×2 k-mesh, 4 steps) on 16 vCPUs, summing to 12 min.", "r²SCAN single point with band energies, 2 runs (40 atoms, 3×3×3 k-mesh): 2 s (bands at 12 k-points) and 3 s (bands at 26 k-points) on one H100 GPU.", "r²SCAN single point with band energies, 4 runs: from 15 s (40 atoms, 3×3×3 k-mesh, bands at 14 k-points) to 8.8 min (120 atoms, 1 k-point, bands at 14 k-points) on 16 vCPUs (AMD EPYC), summing to 9.8 min.", "r²SCAN single point with band energies, 2 runs (40 atoms, 3 k-points, bands at 3 k-points): 17 to 24 s each on 4 vCPUs (Intel Xeon).", "The learned potential PET-MAD, relaxations of the shaken end members, with the choice of their supercell (120 atoms): 41 s on 4 vCPUs (Intel Xeon).", "HSE06 single point with band energies, 4 runs (40 atoms, bands at 3 k-points): from 2.7 min to 5.0 min (both of those: 3 k-points) on 16 vCPUs, summing to 15 min.", "icet and the learned potential PET-MAD, search for a special quasirandom structure, and its relaxation to start DFT from (120 atoms): 47 s on 4 vCPUs (Intel Xeon).", "r²SCAN+SOC single point with band energies, 2 runs (40 atoms, 3 k-points, bands at 3 k-points): 1.8 to 2.2 min each on 16 vCPUs.", "HSE06 single point with unfolded bands (120 atoms, 1 k-point, bands at 3 k-points): 40 min on 16 vCPUs (AMD EPYC).", "Together these used 22 vCPU-hours and 5 s of an H100.", "Its runs, timed or not, include those on its pure end members."]}}